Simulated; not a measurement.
{"material": "amorphous Ti₅₉Si₄₁ oxide", "family": "optical oxide films and glasses", "design": {"base": "Ti", "second": "Si", "second_percent": 41, "third": null, "third_percent": 0, "fourth": null, "fourth_percent": 0}, "nominal_atomic_percent": {"O": 66.67, "Si": 13.67, "Ti": 19.67}, "method": "One cell of this glass, which learned potentials quenched from the melt and DFT then relaxed. One cell's values scatter about the glass's. Springs kept the hot anions from pairing. So fast a quench leaves more disorder than a real glass has, and the composition may really crystallise or unmix. VASP then calculated the cells in r²SCAN+rVV10 at one k-point, without spin. A cell counts as relaxed if no force is over 0.15 eV/Å. A learned potential proposes how the ions follow a strain or a field, and directions in which it slides are pinned. That can leave one cell's modulus a fifth too high. The moduli are Voigt's averages, an upper bound. Neighbours are counted within 1.32 times the cation's usual distance to its three nearest anions, and their means are over the cations. The mean bond length averages each kind of bond's median. The formation energy is from the elements' crystals and molecules, whose runs had their own cutoff and k-meshes, with no correction. The electrons' responses are plain r²SCAN's. The spectrum is of independent electrons on a finer mesh, with the empty bands raised by HSE06's shift. Tauc's line is fitted where α is 30,000 to 200,000 per cm, and no gap is given where it ends well below the cells' lowest transitions. The index is at 633 nm, from ε∞ in a finite field, with that spectrum's dispersion.", "check_against_measurements": {"summary": "Against measurements on dense films and bulk glasses of oxides and oxynitrides, this method's mean error, and its root-mean-square error in a change, were: density 1% low and 5% (45 cases); Young's modulus 18% low and 21% (29 cases); index 1% high and 3% (34 cases); dielectric constant κ 3% low and 37% (76 cases); Tauc gap 13% low and 23% (31 cases, and 1 with no value). Over amorphous materials of all sorts, they were 1% high and 2% for 50 bond lengths, and 1% high and 13% for 53 coordination numbers. No formation energy or thermal conductivity was compared.", "properties": {"density": {"bar": "met", "least_change_taken_as_resolved": "12%"}, "Young's modulus": {"bar": "missed, with an error in a change of 21% (23% among films), against a bar of 11% and 64% for predicting no change", "least_change_taken_as_resolved": "26%"}, "refractive index": {"bar": "missed, with an error in a change of 4.1% among films, against a bar of 3.5% and 19% for predicting no change", "least_change_taken_as_resolved": "7%"}, "dielectric constant κ": {"bar": "missed, with an error in a change of 37% (45% among films), against a bar of 15% and 90% for predicting no change", "least_change_taken_as_resolved": "57%"}, "Tauc gap": {"bar": "missed, with an error in a change of 23%, against a bar of 9% and 39% for predicting no change", "least_change_taken_as_resolved": "26%"}, "mean bond length": {"bar": "missed, with an error in a change of 2.7% among films, against a bar of 2% and 22% for predicting no change", "least_change_taken_as_resolved": "4%"}, "mean coordination number": {"bar": "missed, with an error in a change of 13% (15% among films), against a bar of 10% and 69% for predicting no change", "least_change_taken_as_resolved": "17%"}}}, "atoms_in_the_cell": {"O": 68, "Si": 14, "Ti": 20}, "density_g_per_cm3": 3.049, "youngs_modulus_gpa": 82.351, "mean_coordination": 4.559, "mean_bond_length_angstrom": 1.767, "formation_energy_ev_per_atom": -3.145, "static_dielectric_constant": 12.311, "refractive_index": 1.939, "tauc_gap_ev": 4.403, "bulk_modulus_gpa": 62.867, "shear_modulus_gpa": 32.126, "electronic_dielectric_constant": 3.604, "hse06_gap_between_levels_at_gamma_ev": 4.072, "failures": [], "structure_from_the_learned_potential": {"cubic_cell_side_angstrom": 11.008, "positions_angstrom": {"O": [[10.663, 0.892, 9.634], [4.607, 1.317, 5.205], [10.472, 10.928, 6.921], [6.891, 10.269, 1.223], [4.17, 3.681, 1.033], [9.148, 0.995, 4.777], [10.672, 5.261, 6.344], [2.486, 10.941, 9.332], [0.474, 9.098, 5.529], [6.002, 8.811, 5.526], [7.608, 4.851, 7.442], [2.39, 4.961, 6.237], [10.895, 10.289, 3.085], [3.629, 5.924, 2.325], [4.85, 4.385, 7.347], [6.021, 4.874, 2.592], [7.524, 5.454, 10.353], [4.064, 3.514, 3.605], [0.866, 8.819, 8.445], [3.122, 8.812, 6.522], [0.624, 0.775, 4.812], [10.142, 2.301, 7.637], [4.487, 6.415, 5.758], [5.554, 1.23, 2.386], [2.153, 0.349, 6.762], [6.861, 1.741, 0.136], [0.878, 5.164, 4.003], [2.544, 6.458, 10.65], [10.291, 2.671, 3.135], [7.133, 7.821, 9.162], [4.038, 2.163, 9.662], [7.82, 3.259, 3.873], [2.718, 0.699, 3.246], [7.244, 8.29, 2.999], [3.873, 8.947, 1.057], [1.711, 2.885, 2.357], [6.711, 7.684, 0.637], [8.052, 3.774, 1.355], [8.485, 5.696, 3.053], [6.568, 2.659, 6.505], [7.685, 0.792, 8.685], [9.344, 7.23, 7.948], [0.253, 0.906, 1.351], [5.333, 10.758, 10.136], [1.339, 7.863, 1.844], [4.99, 0.945, 7.692], [10.729, 7.316, 10.342], [0.263, 5.026, 1.089], [8.233, 1.156, 2.344], [1.414, 2.535, 10.563], [8.213, 6.708, 5.536], [3.709, 8.556, 9.47], [9.441, 9.428, 9.296], [0.528, 9.666, 10.982], [3.555, 8.363, 3.742], [3.3, 6.328, 8.16], [0.549, 4.752, 9.23], [1.668, 2.408, 7.996], [0.833, 3.088, 5.52], [5.109, 6.366, 10.055], [6.867, 0.206, 5.815], [6.485, 3.203, 9.095], [8.618, 9.373, 4.917], [10.206, 7.748, 3.384], [2.904, 0.64, 0.594], [9.101, 8.812, 1.174], [7.869, 9.455, 7.34], [9.417, 3.283, 10.003]], "Si": [[4.446, 4.546, 2.399], [10.929, 8.8, 9.737], [8.837, 2.008, 3.588], [8.413, 8.441, 8.442], [7.558, 4.428, 2.749], [6.641, 6.798, 10.318], [7.506, 8.8, 1.486], [6.367, 3.846, 7.584], [0.96, 4.696, 5.557], [7.308, 9.674, 5.838], [3.678, 6.951, 9.584], [6.884, 0.843, 1.533], [3.766, 5.497, 6.866], [5.785, 1.272, 6.288]], "Ti": [[10.255, 10.39, 4.865], [10.758, 8.78, 2.028], [0.088, 3.01, 9.229], [3.067, 1.188, 8.218], [3.782, 9.989, 10.601], [9.018, 5.849, 6.833], [0.63, 1.621, 6.519], [4.313, 8.165, 5.349], [3.146, 2.437, 0.185], [0.799, 5.898, 10.624], [3.098, 7.684, 2.137], [1.508, 9.543, 6.878], [0.422, 4.077, 2.619], [6.098, 1.236, 9.435], [0.994, 1.192, 3.041], [1.027, 0.498, 10.886], [4.202, 1.699, 3.515], [8.53, 7.349, 3.862], [7.787, 3.656, 10.593], [9.478, 0.623, 8.297]]}}, "structure_relaxed_by_dft": {"cubic_cell_side_angstrom": 10.991, "positions_angstrom": {"O": [[10.7, 0.979, 9.715], [4.612, 1.362, 5.189], [10.574, 10.885, 6.936], [6.822, 10.157, 1.348], [4.194, 3.637, 1.167], [9.135, 0.945, 4.789], [10.667, 4.864, 6.716], [2.52, 10.944, 9.291], [0.456, 9.056, 5.429], [6.001, 8.682, 5.448], [7.53, 4.868, 7.483], [2.359, 4.813, 6.225], [10.53, 10.051, 2.913], [3.734, 6.034, 2.26], [4.819, 4.321, 7.325], [6.14, 5.007, 2.481], [7.531, 5.421, 10.373], [4.267, 3.774, 3.736], [0.943, 8.886, 8.428], [3.124, 8.792, 6.501], [0.648, 0.675, 4.671], [10.198, 2.243, 7.592], [4.396, 6.353, 5.707], [5.6, 1.293, 2.33], [2.183, 0.337, 6.688], [6.944, 1.613, 0.09], [0.487, 5.412, 4.324], [2.605, 6.442, 10.668], [10.07, 2.856, 3.251], [7.215, 7.821, 9.218], [4.095, 2.137, 9.64], [7.56, 3.086, 3.826], [2.745, 1.457, 3.099], [7.247, 7.995, 2.949], [3.836, 9.004, 1.038], [1.334, 3.629, 2.577], [6.479, 7.621, 0.618], [8.064, 3.651, 1.329], [8.718, 5.38, 3.129], [6.6, 2.599, 6.523], [7.746, 0.728, 8.607], [9.402, 7.178, 7.982], [0.435, 1.109, 1.677], [5.378, 10.676, 10.097], [1.326, 7.823, 1.737], [5.016, 0.878, 7.667], [10.796, 7.417, 10.324], [10.93, 5.355, 1.165], [8.276, 1.059, 2.327], [1.502, 2.545, 10.623], [8.439, 6.536, 5.553], [3.747, 8.495, 9.421], [9.486, 9.474, 9.202], [0.472, 9.774, 0.012], [3.471, 8.404, 3.73], [3.214, 6.263, 8.112], [0.616, 4.743, 9.41], [1.669, 2.384, 7.942], [0.891, 2.982, 5.276], [5.137, 6.263, 9.847], [6.825, 0.113, 5.747], [6.484, 3.14, 9.094], [8.592, 9.238, 4.817], [10.171, 7.515, 3.188], [2.913, 0.61, 0.594], [8.954, 8.628, 1.003], [7.863, 9.321, 7.258], [9.419, 3.291, 9.881]], "Si": [[4.544, 4.669, 2.404], [10.973, 8.893, 9.703], [8.739, 1.947, 3.607], [8.458, 8.411, 8.417], [7.568, 4.308, 2.72], [6.616, 6.747, 10.272], [7.395, 8.649, 1.464], [6.337, 3.798, 7.586], [0.88, 4.58, 5.658], [7.302, 9.565, 5.764], [3.675, 6.883, 9.519], [6.909, 0.77, 1.527], [3.716, 5.418, 6.835], [5.799, 1.221, 6.257]], "Ti": [[10.243, 10.317, 4.673], [10.632, 8.643, 1.823], [0.172, 3.007, 9.202], [3.09, 1.175, 8.181], [3.789, 9.947, 10.507], [9.061, 5.722, 6.969], [0.644, 1.505, 6.426], [4.274, 8.111, 5.308], [3.259, 2.393, 0.19], [0.814, 5.975, 10.73], [3.079, 7.738, 2.099], [1.488, 9.527, 6.789], [10.822, 4.61, 2.817], [6.167, 1.151, 9.391], [0.994, 1.951, 3.26], [1.025, 0.62, 0.127], [4.38, 1.972, 3.519], [8.585, 7.203, 3.862], [7.814, 3.621, 10.54], [9.565, 0.623, 8.324]]}}, "run_times": ["melt and quench on the learned potential PET-MAD-S 1.6 (with VASP's single points, to correct its pressure), 6 runs (99 to 102 atoms): 6,493 to 9,279 s each on 4 vCPUs (AMD EPYC).", "r²SCAN+rVV10 relaxation in VASP, 6 runs (99 to 102 atoms): 266 to 2,170 s each on 16 vCPUs (AMD EPYC, Intel Xeon).", "r²SCAN response to a field in VASP, 4 runs (102 atoms): 2,066 to 2,702 s each on 16 vCPUs (AMD EPYC).", "r²SCAN response to a field in VASP (again, by damped steps, as the Born charges had missed their sum rule), 3 runs (102 atoms): 1,413 to 3,300 s each on 16 vCPUs (AMD EPYC, Intel Xeon).", "r²SCAN+rVV10 force constants in VASP, 4 runs (102 atoms): 668 to 1,151 s each on 16 vCPUs (AMD EPYC, Intel Xeon).", "r²SCAN+rVV10 elastic constants in VASP, 6 runs (99 to 102 atoms): 997 to 2,091 s each on 16 vCPUs (AMD EPYC, Intel Xeon).", "HSE06 levels in VASP, 4 runs (102 atoms): 197 to 332 s each on 16 vCPUs (AMD EPYC, Intel Xeon).", "r²SCAN optical spectrum in VASP, 4 runs (102 atoms): 674 to 957 s each on 16 vCPUs (AMD EPYC)."]}